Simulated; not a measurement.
{"formula": "ZnMo2O7", "space_group": "P2_1", "property": "point defect", "of": {"defect": "Cl on O's site", "site": ["O", "2a", 0.2543, 0.7882, 0.409]}, "method": {"name": "r²SCAN supercell at one k-point, searched from several starting structures in PBEsol, relaxed in VASP, given its energies by single points in our DFT code, corrected for its size, and set against HSE06's band edges", "program": "VASP 6.6.1 for the supercells' structures, with our DFT code for their energies, our DFT code for the band edges and the permittivity, our DFT code for the search for higher spins, and pydefect 0.10.1 for the correction", "known_error": "Twenty donors' levels were 0.15 eV from measured ones on average, but the seven deeper than 0.1 eV were 0.4 off and the worst 1.4; formation energies were 0.5 eV off for Schottky and Frenkel pairs, nearly all in halides, and a like calculation of neutral oxygen vacancies was 0.8 eV off. All those tests but the oxygen vacancies' had VASP's energies for the supercells, and not our DFT code's. For those energies the cells weren't relaxed again in our DFT code, which would usually change the energies only slightly. A capture's relaxation and emission peak are more sensitive to that."}, "notes": ["The remaining notes are on the crystal's structure and ground state.", "In a wide-gap oxide of Ti, V, Nb, Ta, Mo or W, the gap in r²SCAN is typically 0 to 15% below the measured edge of absorption, by our tests."], "caution": "Some of these results are doubtful; see the notes after them.", "structure": {"cell": {"a": 5.303, "b": 8.843, "c": 7.757, "beta": 84.76}, "sites": [["Zn", "2a", 0.148, 0, 0.3988], ["Mo", "2a", 0.3249, 0.4749, 0.8893], ["Mo", "2a", 0.3853, 0.6155, 0.3385], ["O", "2a", 0.0248, 0.5058, 0.8195], ["O", "2a", 0.1965, 0.4894, 0.4658], ["O", "2a", 0.2543, 0.7882, 0.409], ["O", "2a", 0.3099, 0.0889, 0.5983], ["O", "2a", 0.4023, 0.2853, 0.8654], ["O", "2a", 0.3266, 0.5333, 0.1191], ["O", "2a", 0.4558, 0.0772, 0.244]], "relaxed_in": "r²SCAN", "starting_structure": "a calculated one from the Alexandria database"}, "values": {"host_band_gap_eV": 4.85, "stable_charges": [1, 0, -1], "transition_levels": [{"charges": "+1/0", "above_valence_band_eV": 3.35, "below_conduction_band_eV": 1.5}, {"charges": "0/-1", "above_valence_band_eV": 4.5, "below_conduction_band_eV": 0.35}], "formation_energy_with_fermi_level_at_valence_band_top_eV": {"+1": -1.44, "0": 1.92, "-1": 6.42}, "formation_energy_with_fermi_level_in_mid_gap_eV": 0.99, "growth_for_these_energies": {"favours_the_defect": "most", "chemical_potentials_from_elements_at_0_K_eV": {"Cl": -1.2, "O": -1.22}, "in_equilibrium_with": ["the phases into which the crystal would decompose, in its place", "Cl₂ gas at 1000 K and 1 bar", "solid MoO₃ from the Materials Project", "solid Mo₉O₂₆ from the Materials Project"]}, "unpaired_electrons": {"+1": 0, "0": 1, "-1": null}, "capture_of_a_carrier": {"charge_before": 0, "captures": "hole", "zero_phonon_line_eV": 3.35, "relaxation_energy_eV": 0.88, "mean_phonon_energy_meV": 82, "huang_rhys_factor": null, "classical_barrier_to_nonradiative_capture_eV": 1.74, "emission_peak_if_radiative_eV": 2.48, "emission_width_at_300_K_eV": 0.66}}, "ground_state": {"method": "r²SCAN", "program": "our DFT code", "energy_above_hull_meV_per_atom": 52, "magnetic_order": "none"}, "notes_on_the_results": {"notes": ["Charges from +1 to −1 were calculated, in a supercell of 60 atoms whose images lie 9.8 Å apart. There, at one mean-value k-point, away from Γ, VASP relaxed 13 defect structures with PBEsol, and then, with r²SCAN, the best at each charge that the defect held. A relaxation stops, often at its first step in the second functional, once it is predicted to gain under 4 meV more in the first or 8 meV in the second, and that gain is counted. One that runs out of steps may have up to 50 meV left. The size correction (after Kumagai and Oba) uses a static permittivity of 6.3 to 8.3 by axis. Of three sites it is on the one that is lowest at a charge of +1, by 0.05 and 0.74 eV in PBEsol. Its other charges were started only there, and on another site its levels may differ. Of the seven sites that O has, only three were calculated.", "Aligned by the mean electrostatic potential, HSE06's valence-band top lies 0.84 eV below r²SCAN's, and its conduction-band bottom 0.35 eV above r²SCAN's, whose gap is 3.66 eV with the supercell's settings. Unless it is said below, a deep level stays put while those edges move, so its depth changes by that edge's shift.", "The formation energies and levels are from single points in our DFT code with r²SCAN, at the same k-point, on the structures that VASP relaxed: the perfect cell's and the defect's at charges of +1, 0 and −1. The elements' energies are our DFT code's too, as the chemical potentials are. The structures, the spins, the orbitals that decide which states count and the relaxation that follows a capture are VASP's. So are r²SCAN's own gap and band edges above, and the energy by which the perfect crystal traps a carrier, which therefore compares only roughly with the energies here.", "At a charge of +1, it has 1 Mo at 2.36 Å, 1 Zn at 2.44 Å and 2 O at 2.82 to 2.88 Å, where O had 1 Mo at 1.74 Å, 1 Zn at 1.96 Å and 2 O at 2.68 Å, and lies 0.8 Å off the site. At a charge of 0, with one unpaired electron and 67% of the atoms' spin on one Mo, it has 1 Zn at 2.38 Å, 1 Mo at 2.43 Å and 1 O at 2.86 Å, where O had 1 Mo at 1.74 Å, 1 Zn at 1.96 Å and 1 O at 2.69 Å, and lies 1.0 Å off the site. At a charge of −1, it has 1 Zn at 2.38 Å, 1 Mo at 2.43 Å and 1 O at 2.86 Å, where O had 1 Mo at 1.74 Å, 1 Zn at 1.96 Å and 1 O at 2.69 Å, and lies 1.1 Å off the site.", "These energies put the crystal 52 meV per atom above its competing phases of other formulas, so it is taken as level with them, which narrows the chemical potentials' range or fixes them.", "Where a closed shell's last filled and first empty orbitals lay close in energy and were at least partly localised, our DFT code relaxed it in r²SCAN both without spin and as a triplet. For the charge of −1, where they lay 0.34 eV apart, the triplet lies 0.34 eV higher than the closed shell once the spread carriers have moved with the band edges (0.01 eV lower before). So the spin at −1 is unsure in r²SCAN. No state with opposed spins and no net moment was sought.", "At a charge of 0 the defect can capture a hole from the valence-band top, which frees 3.35 eV. The atoms then move, by 4.9 amu^½ Å in mass-weighted distance, and give 0.88 eV to phonons, so the emission peaks at 2.48 eV. Of that relaxation, 0.33 eV is the correction for the cell's size, mostly for the ions' polarisation beyond it. The motion and its forces are only those within the cell. By the forces that set off that motion, the phonons' mean energy is 82 meV, and so the Huang–Rhys factor is 11. That makes the band 0.63 eV wide at half its height in the cold, and 0.66 eV at 300 K. The two states' parabolas cross 1.7 eV up, which is the classical barrier to capture without light. Any error in HSE06's gap passes into these energies. Stiff modes rule the phonons' mean energy, and far softer ones the atoms' motion, so that Huang–Rhys factor can't be trusted. The hole is taken from its band's edge, though by this method it first traps itself in this crystal, by 0.77 eV, which would lower the zero-phonon line by as much. In our tests in GaN, this method's emission peaks were 0.15 to 0.9 eV too low.", "Cl₂ and O₂ are taken as no richer than at 1000 K and 1 bar, and all else is at 0 K. With the Fermi level less than 1.44 eV above the valence-band top its energy is below zero, so it would form until it had pushed the Fermi level back. No growth is in equilibrium with so unstable a crystal. Its own atoms' chemical potentials are on average 0.05 eV higher than those that are used, and one element's may be many times that, which would shift the formation energies, but not the levels. The supercell's shape and volume were held, and the strain around this Cl reaches its images, so the formation energies may be too high or too low.", "The level (0/−1) lies inside r²SCAN's own conduction band, and would leave the gap if it moved with that edge to HSE06's. By this method, the last electron at a charge of −1 is bound hardly more deeply, if at all, than one that traps itself in the perfect crystal, which gains 0.72 eV with its self-interaction avoided. So it may belong or pass to the host, and that charge may not be stable. Only the nearest neighbours are listed, so longer bonds may be left out. In such a compound of Mo, HSE06's gap may be too wide as well as too narrow, and the levels' depths err with it. The edges' error also passes into the formation energies of charged states, and of those with a shallow or localised carrier.", "The remaining notes are on the crystal's structure and ground state.", "The crystal's relaxation moved far from the starting structure."]}, "run_times": {"this_property": ["Our DFT code, r²SCAN single point (20 atoms, 36 k-points): 18 s on 4 vCPUs (AMD EPYC).", "Our DFT code, HSE06 single point with band energies (20 atoms, 20 k-points, bands at 4 k-points): 2.8 min on 16 vCPUs (Intel Xeon).", "Our DFT code, r²SCAN single point with band energies (20 atoms, 60 k-points, bands at 4 k-points): 26 s on 4 vCPUs (AMD EPYC).", "Our DFT code, r²SCAN DFPT Γ-point phonons, permittivity and Born charges with their ground state (20 atoms, 36 k-points, further k-points of its own for the field's response): 78 s on 16 vCPUs (AMD EPYC).", "pydefect, finite-size charge corrections, 15 runs: 2 to 3 s each on 4 vCPUs (AMD EPYC), summing to 36 s.", "Our DFT code, r²SCAN relaxation of a supercell's atoms, to compare its spins, 2 runs (60 atoms, 1 k-point): 97 s (2 steps) and 6.0 min (spin-polarised, 4 steps) on 4 vCPUs (Intel Xeon).", "Our DFT code, r²SCAN single point, 4 runs (60 atoms, 1 k-point): from 13 s (charged cell) to 67 s (spin-polarised) on 4 vCPUs (Intel Xeon), summing to 2.4 min.", "Its runs, timed or not, include those on the perfect crystal, and any on an element, but not those behind its hull of competing phases."]}}